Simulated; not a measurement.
{"material": "amorphous Hf₇₇Si₉Zr₉Ta₅ oxide", "family": "amorphous high-κ oxides", "design": {"base": "Hf", "second": "Ta", "second_percent": 5, "third": "Si", "third_percent": 9, "fourth": "Zr", "fourth_percent": 9, "nitrogen": 0}, "nominal_atomic_percent": {"Hf": 25.45, "O": 66.94, "Si": 2.98, "Ta": 1.65, "Zr": 2.98}, "method": "One cell of this glass, which learned potentials quenched from the melt and DFT then relaxed. One cell's values scatter about the glass's. Springs kept the hot anions from pairing. So fast a quench leaves more disorder than a real glass has, and the composition may really crystallise or unmix. VASP then calculated the cells in r²SCAN+rVV10 at one k-point, without spin. A learned potential proposes how the ions follow a strain or a field, and directions in which it slides are pinned. That can leave one cell's modulus a fifth too high. The moduli are Voigt's averages, an upper bound. Neighbours are counted within 1.32 times the cation's usual distance to its three nearest anions, and their means are over the cations. The mean bond length averages each kind of bond's median. The formation energy is from the elements' crystals and molecules, with no correction. The electrons' responses are plain r²SCAN's. The spectrum is of independent electrons on a finer mesh, with the empty bands raised by HSE06's shift. Tauc's line is fitted where α is 30,000 to 200,000 per cm, and no gap is given where it ends well below the cells' lowest transitions. The index is at 633 nm, from ε∞ in a finite field, with that spectrum's dispersion.", "check_against_measurements": {"summary": "Against measurements on dense films and bulk glasses of oxides and oxynitrides, this method's mean error, and its root-mean-square error in a change, were: density 1% low and 5% (45 cases); Young's modulus 18% low and 21% (29 cases); index 1% high and 3% (34 cases); dielectric constant κ 3% low and 37% (76 cases); Tauc gap 13% low and 23% (31 cases, and 1 with no value). Over amorphous materials of all sorts, they were 1% high and 2% for 50 bond lengths, and 1% high and 13% for 53 coordination numbers. No formation energy or thermal conductivity was compared.", "properties": {"density": {"bar": "met", "least_change_taken_as_resolved": "12%"}, "Young's modulus": {"bar": "missed, with an error in a change of 21% (23% among films), against a bar of 11% and 64% for predicting no change", "least_change_taken_as_resolved": "26%"}, "refractive index": {"bar": "missed, with an error in a change of 4.1% among films, against a bar of 3.5% and 19% for predicting no change", "least_change_taken_as_resolved": "7%"}, "dielectric constant κ": {"bar": "missed, with an error in a change of 37% (45% among films), against a bar of 15% and 90% for predicting no change", "least_change_taken_as_resolved": "57%"}, "Tauc gap": {"bar": "missed, with an error in a change of 23%, against a bar of 9% and 39% for predicting no change", "least_change_taken_as_resolved": "26%"}, "mean bond length": {"bar": "missed, with an error in a change of 2.7% among films, against a bar of 2% and 22% for predicting no change", "least_change_taken_as_resolved": "4%"}, "mean coordination number": {"bar": "missed, with an error in a change of 13% (15% among films), against a bar of 10% and 69% for predicting no change", "least_change_taken_as_resolved": "17%"}}}, "atoms_in_the_cell": {"Hf": 25, "O": 67, "Si": 3, "Ta": 2, "Zr": 3}, "density_g_per_cm3": 8.21, "youngs_modulus_gpa": 119.446, "mean_coordination": 6.03, "mean_bond_length_angstrom": 2.061, "formation_energy_ev_per_atom": -3.581, "static_dielectric_constant": 15.826, "refractive_index": 2.037, "tauc_gap_ev": 5.218, "bulk_modulus_gpa": 109.313, "shear_modulus_gpa": 45.317, "electronic_dielectric_constant": 4.03, "hse06_gap_between_levels_at_gamma_ev": 5.223, "failures": [], "structure_from_the_learned_potential": {"cubic_cell_side_angstrom": 10.842, "positions_angstrom": {"Hf": [[9.789, 7.044, 9.105], [9.252, 0.425, 7.159], [1.664, 6.874, 4.189], [4.528, 5.749, 5.474], [4.189, 8.081, 1.473], [6.378, 9.031, 5.923], [4.835, 0.985, 1.773], [8.113, 1.025, 3.936], [10.435, 7.587, 1.356], [4.763, 1.495, 5.21], [2.046, 2.154, 3.252], [7.486, 4.097, 4.554], [2.096, 3.184, 6.198], [6.436, 3.456, 10.791], [4.438, 4.406, 2.454], [3.097, 9.886, 4.575], [0.649, 9.163, 7.23], [4.617, 5.887, 9.783], [9.82, 3.326, 1.549], [6.209, 0.336, 8.422], [8.233, 0.737, 0.051], [7.117, 9.375, 2.154], [2.067, 5.825, 7.929], [7.616, 6.161, 1.464], [9.151, 7.201, 4.453]], "O": [[6.322, 1.326, 10.305], [8.735, 4.083, 6.104], [4.568, 10.379, 5.936], [0.672, 7.183, 7.813], [10.786, 6.243, 4.93], [2.42, 9.828, 8.165], [2.673, 5.097, 9.742], [1.104, 3.998, 7.801], [6.345, 4.844, 6.306], [3.054, 9.056, 0.066], [2.405, 1.858, 7.862], [2.81, 0.845, 1.669], [7.29, 10.697, 6.704], [1.816, 0.921, 10.02], [4.109, 3.441, 6.039], [0.356, 1.913, 2.147], [8.18, 0.399, 8.929], [10.242, 1.178, 10.678], [9.609, 5.284, 1.603], [2.426, 5.524, 5.976], [4.822, 2.879, 1.003], [4.202, 0.194, 9.228], [3.865, 5.963, 0.955], [2.675, 1.327, 5.193], [5.585, 4.769, 4.058], [8.038, 5.775, 3.658], [6.526, 5.514, 10.444], [9.28, 5.263, 8.427], [6.588, 2.185, 4.692], [3.136, 8.466, 3.163], [5.256, 9.836, 1.339], [5.161, 7.779, 10.329], [8.691, 2.912, 3.22], [3.382, 5.803, 3.717], [4.933, 3.765, 9.394], [2.365, 3.861, 2.005], [6.124, 7.51, 2.023], [4.134, 2.565, 3.394], [7.291, 3.524, 8.388], [0.434, 3.663, 10.736], [5.678, 9.225, 8.158], [7.958, 7.813, 5.868], [9.728, 8.864, 8.174], [8.341, 2.866, 0.345], [0.286, 9.33, 0.893], [1.207, 6.558, 2.157], [0.432, 6.68, 10.473], [9.622, 2.529, 8.044], [4.372, 5.413, 7.683], [8.644, 7.853, 2.483], [3.324, 7.371, 8.584], [7.058, 0.771, 2.045], [1.14, 3.348, 4.546], [5.455, 1.803, 7.259], [4.563, 0.156, 3.591], [7.087, 9.888, 4.154], [0.009, 8.37, 3.54], [4.986, 7.643, 5.477], [0.279, 0.324, 7.848], [1.919, 8.523, 5.587], [1.303, 10.685, 3.686], [9.236, 1.387, 5.492], [9.556, 10.634, 3.137], [6.55, 4.447, 1.802], [8.174, 9.721, 0.558], [8.783, 7.174, 10.838], [10.332, 9.805, 5.621]], "Si": [[10.724, 9.949, 4.009], [8.758, 3.918, 7.695], [2.687, 0.523, 8.711]], "Ta": [[5.495, 3.725, 7.571], [4.042, 8.932, 9.28]], "Zr": [[0.952, 0.303, 0.943], [1.673, 5.193, 0.641], [0.502, 2.367, 9.137]]}}, "structure_relaxed_by_dft": {"cubic_cell_side_angstrom": 10.815, "positions_angstrom": {"Hf": [[9.738, 7.076, 9.075], [9.238, 0.335, 7.185], [1.657, 6.854, 4.167], [4.51, 5.741, 5.441], [4.163, 8.049, 1.483], [6.347, 9.004, 5.942], [4.838, 0.99, 1.767], [8.103, 1.008, 3.969], [10.403, 7.541, 1.362], [4.751, 1.503, 5.204], [2.055, 2.156, 3.204], [7.478, 4.088, 4.548], [2.072, 3.19, 6.147], [6.436, 3.445, 10.76], [4.444, 4.389, 2.44], [3.109, 9.86, 4.576], [0.679, 9.135, 7.183], [4.593, 5.88, 9.759], [9.802, 3.33, 1.582], [6.191, 0.344, 8.406], [8.227, 0.723, 0.071], [7.095, 9.345, 2.163], [2.052, 5.819, 7.891], [7.588, 6.154, 1.465], [9.107, 7.234, 4.471]], "O": [[6.301, 1.312, 10.31], [8.704, 4.053, 6.11], [4.553, 10.38, 5.96], [0.662, 7.198, 7.835], [10.733, 6.266, 4.936], [2.442, 9.798, 8.123], [2.655, 5.083, 9.691], [1.091, 3.996, 7.761], [6.329, 4.861, 6.293], [3.023, 9.021, 0.081], [2.448, 1.883, 7.821], [2.818, 0.84, 1.641], [7.252, 10.686, 6.69], [1.814, 0.907, 9.967], [4.09, 3.449, 6.001], [0.361, 1.886, 2.119], [8.152, 0.431, 8.915], [10.228, 1.132, 10.624], [9.599, 5.288, 1.629], [2.406, 5.528, 5.935], [4.808, 2.879, 0.977], [4.199, 0.196, 9.213], [3.852, 5.944, 0.944], [2.659, 1.342, 5.154], [5.579, 4.751, 4.049], [8.025, 5.78, 3.677], [6.506, 5.51, 10.44], [9.254, 5.277, 8.42], [6.582, 2.178, 4.7], [3.109, 8.434, 3.163], [5.221, 9.8, 1.372], [5.157, 7.769, 10.322], [8.682, 2.889, 3.24], [3.383, 5.786, 3.686], [4.924, 3.793, 9.371], [2.383, 3.835, 1.976], [6.094, 7.478, 2.037], [4.16, 2.535, 3.362], [7.268, 3.529, 8.398], [0.422, 3.649, 10.722], [5.687, 9.188, 8.145], [7.897, 7.758, 5.928], [9.685, 8.922, 8.12], [8.337, 2.846, 0.379], [0.255, 9.283, 0.834], [1.217, 6.523, 2.147], [0.411, 6.652, 10.439], [9.599, 2.532, 8.068], [4.327, 5.41, 7.641], [8.612, 7.844, 2.479], [3.309, 7.353, 8.576], [7.053, 0.752, 2.059], [1.155, 3.39, 4.471], [5.444, 1.814, 7.246], [4.555, 0.142, 3.595], [7.085, 9.84, 4.176], [0.025, 8.333, 3.481], [4.919, 7.66, 5.449], [0.338, 0.335, 7.761], [1.912, 8.494, 5.576], [1.308, 10.641, 3.658], [9.242, 1.323, 5.514], [9.521, 10.592, 3.099], [6.549, 4.421, 1.806], [8.101, 9.67, 0.53], [8.745, 7.144, 10.81], [10.28, 9.696, 5.568]], "Si": [[10.699, 9.906, 3.966], [8.741, 3.913, 7.705], [2.692, 0.531, 8.654]], "Ta": [[5.476, 3.735, 7.546], [4.035, 8.916, 9.27]], "Zr": [[0.964, 0.265, 0.916], [1.667, 5.175, 0.622], [0.51, 2.376, 9.114]]}}, "run_times": ["melt and quench on the learned potential PET-MAD-S 1.6 (with VASP's single points, to correct its pressure), 6 runs (99 to 103 atoms): 5,738 to 6,474 s each on 4 vCPUs (AMD EPYC).", "r²SCAN+rVV10 relaxation in VASP, 6 runs (99 to 103 atoms): 291 to 998 s each on 16 vCPUs (AMD EPYC, Intel Xeon).", "r²SCAN response to a field in VASP, 4 runs (100 to 103 atoms): 879 to 1,998 s each on 16 vCPUs (AMD EPYC, Intel Xeon).", "r²SCAN+rVV10 force constants in VASP, 4 runs (100 to 103 atoms): 489 to 805 s each on 16 vCPUs (AMD EPYC, Intel Xeon).", "r²SCAN+rVV10 elastic constants in VASP, 6 runs (99 to 103 atoms): 813 to 1,565 s each on 16 vCPUs (AMD EPYC, Intel Xeon).", "HSE06 levels in VASP, 4 runs (100 to 103 atoms): 143 to 274 s each on 16 vCPUs (AMD EPYC).", "r²SCAN optical spectrum in VASP, 4 runs (100 to 103 atoms): 564 to 586 s each on 16 vCPUs (AMD EPYC, Intel Xeon)."]}